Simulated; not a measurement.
{"formula": "Ga2TeS4", "space_group": "I4/m", "property": "point defect", "of": {"defect": "F on S's site"}, "method": {"name": "HSE06 supercell at one k-point, with the atoms held where r²SCAN+rVV10 left them after a search in PBEsol, and corrected for its size", "program": "VASP 6.6.1, with our DFT code for the band gap and the permittivities, and pydefect 0.10.1 for the correction"}, "notes": ["Charges from +1 to −3 were calculated, in a supercell of 56 atoms whose images lie 11.9 Å apart. There, at one mean-value k-point, away from Γ, VASP relaxed 21 defect structures with PBEsol, and then, with r²SCAN+rVV10, the best at each charge that the defect held. A relaxation stops, often at its first step in the second functional, once it is predicted to gain under 4 meV more in the first or 8 meV in the second, and that gain is counted. One that runs out of steps may have up to 50 meV left. The size correction (after Kumagai and Oba) uses a static permittivity of 8 to 21 by axis.", "Only the nearest neighbours are listed, so longer bonds may be left out.", "The remaining notes are on the crystal's structure and ground state.", "The gap in r²SCAN+rVV10 is typically 20 to 30% too narrow, by our tests."], "caution": "Some of these results are doubtful; see the notes after them.", "values": {"host_band_gap_eV": 2.59, "stable_charges": null, "transition_levels": [{"charges": "+1/-1", "above_valence_band_eV": 1.39, "below_conduction_band_eV": 1.2}, {"charges": "-1/-3", "above_valence_band_eV": null, "below_conduction_band_eV": null}]}, "structure": {"cell": {"a": 7.246, "c": 6.138}, "sites": [["Ga", "4d", 0, 0.5, 0.25], ["Te", "2a", 0, 0, 0], ["S", "8h", 0.1662, 0.333, 0]], "relaxed_in": "r²SCAN+rVV10", "starting_structure": "a calculated one from the Alexandria database"}, "ground_state": {"method": "r²SCAN+rVV10", "program": "our DFT code", "energy_above_hull_meV_per_atom": 8, "magnetic_order": "none"}, "notes_on_the_results": {"notes": ["VASP then ran HSE06 on five of the defect's structures and on the perfect cell, with the atoms held. Those are the states that were stable in r²SCAN or might become so, and the hybrid hasn't tested any other charge. The valence-band top is the perfect cell's highest level, moved by r²SCAN's step from its k-point to the true top, and the gap of 2.6 eV is HSE06's by our DFT code. These values leave out spin–orbit coupling, which hardly changes the ground state's gap.", "The study in r²SCAN has these doubts. At a charge of −3, but for the move of the conduction-band bottom to HSE06's, electrons are bound hardly more deeply than in the perfect crystal, if at all, and may lie on the host. So that charge isn't counted. Whether a charge more negative than −1 is stable isn't known, since that turns on an energy that this method can't give. The hybrid ran only on its structures, so a level beside a charge of −3 isn't settled here either.", "As the Fermi level rises through the gap, the defect's charge seems to go from +1 to −1, then −3. (+1/−1) lies 1.39 eV above the valence-band top and 1.20 eV below the conduction-band bottom. It takes more than one electron at once (negative U), and there the charge 0 lies 0.31 eV higher. (−1/−3) isn't settled, and came out 2.24 eV above the valence-band top and 0.34 eV below the conduction-band bottom. It takes more than one electron at once (negative U), and there the charge −2 lies 0.24 eV higher.", "Counting from the valence-band top, the study from r²SCAN+rVV10's energies, in the same gap, has (+1/−1) at 1.28 eV; (−1/−3) at 2.13 eV. Not all of that study's levels are settled.", "At a charge of +1, it has 2 Ga at 2.00 Å, where S had 2 Ga at 2.30 Å and 1 Te at 2.70 Å (of which 1 Te is now 3.01 Å away), and lies 0.6 Å off the site. At a charge of −1, it has 2 Ga at 1.88 to 2.26 Å, where S had 2 Ga at 2.30 Å and 1 Te at 2.70 Å (of which 1 Te is now 3.14 Å away), and lies 1.0 Å off the site. At a charge of −3, it has 1 Ga at 1.83 Å, where S had 2 Ga at 2.30 Å and 1 Te at 2.70 Å (of which 1 Ga is now 2.54 Å away and 1 Te is now 2.98 Å away), and lies 1.3 Å off the site, and one Te atom has moved 1.1 Å towards the defect's site.", "HSE06 often makes so wide a gap too narrow, by a few tenths of an eV or, in the widest, by over 2 eV, so levels may lie further from one edge or both than is given, and one just inside the true gap may be missed."], "on_the_method": {"known_error": "Twenty donors' levels were 0.13 eV from measured ones on average, but the eight deeper than 0.1 eV were 0.3 off and the worst 1.2."}}, "run_times": {"this_property": ["Our DFT code, r²SCAN single point, 2 runs (7 atoms): 8 s (4×4×4 k-mesh) and 10 s (256 k-points) on 4 vCPUs (AMD EPYC).", "Our DFT code, r²SCAN single point with band energies, 4 runs (7 atoms, 4×4×4 k-mesh): from 7 s (bands at 36 k-points) to 12 s (bands at 79 k-points) on 4 vCPUs (AMD EPYC), summing to 35 s.", "Our DFT code, HSE06 single point with band energies (7 atoms, 4×4×4 k-mesh, bands at 4 k-points): 46 s on 16 vCPUs (AMD EPYC).", "Our DFT code, r²SCAN single point with band energies (7 atoms, 108 k-points, bands at 4 k-points): 7 s on 4 vCPUs (AMD EPYC).", "Our DFT code, r²SCAN DFPT Γ-point phonons, permittivity and Born charges with their ground state (7 atoms, 96 k-points, further k-points of its own for the field's response): 15 s on 16 vCPUs (AMD EPYC).", "pydefect, finite-size charge corrections, 26 runs: 2 to 5 s each on 4 vCPUs, summing to 64 s.", "Its runs, timed or not, include those on the perfect crystal, and the semilocal search for the defect's structures."]}}